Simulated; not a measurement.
{"formula": "AlTe", "space_group": "P6_3/mmc", "property": "spin–orbit splittings at the band edges", "method": {"name": "r²SCAN with spin–orbit coupling", "program": "dft", "known_error": "In our tests on 11 semiconductors with no atom heavier than tellurium, r²SCAN's split-off energies were typically 5% under the measured ones (in Carrier and Wei, arXiv:cond-mat/0403409), while its gaps are usually too narrow, and its spin splittings have had only one test against measurement (Sakano et al., arXiv:1205.3005)."}, "notes": ["The bands, and so the gap, were made self-consistent with spin–orbit coupling, with no atom moved.", "The crystal has an inversion, which with time reversal keeps every level twofold, so no band's spins are split.", "The remaining notes are on the crystal's structure and ground state.", "Without spin–orbit coupling, a narrow gap in r²SCAN+rVV10 of a compound of Sb, Te, Hg or Tl can be too wide as well as too narrow."], "structure": {"cell": {"a": 4.08, "c": 17.404}, "sites": [["Al", "4f", "1/3", "2/3", 0.1764], ["Te", "4f", "1/3", "2/3", 0.6035]], "relaxed_in": "r²SCAN+rVV10", "starting_structure": "a calculated one, made by putting other elements into a structure from the Materials Project or the Crystallography Open Database and relaxing it with the learned potential PET-OMat"}, "values": {"r²SCAN_gap_without_the_coupling_eV": 1.13, "r²SCAN_gap_with_the_coupling_eV": 1.05, "valence_top_at": "Γ", "conduction_bottom_at": "K", "valence_spin_splitting_meV": 0, "valence_spin_splitting_coefficient_α_eV_Å": 0, "conduction_spin_splitting_meV": 0, "conduction_spin_splitting_coefficient_α_eV_Å": 0}, "ground_state": {"method": "r²SCAN+rVV10", "program": "dft", "energy_above_hull_meV_per_atom": 2, "magnetic_order": "none"}, "notes_on_the_results": {"notes": ["Without the coupling, neither edge is a threefold level that lies clear of the other bands, so no split-off energy is given."]}, "run_times": {"this_property": ["r²SCAN single point, 2 runs (8 atoms): 7 s (72 k-points) and 9 s (243 k-points) on 4 vCPUs (AMD EPYC).", "r²SCAN single point with band energies, 3 runs (8 atoms, 72 k-points): from 7 s (bands at 8 k-points) to 11 s (bands at 47 k-points) on 4 vCPUs (AMD EPYC), summing to 26 s.", "r²SCAN+SOC single point with band energies (8 atoms, 72 k-points, with a search for the band edges over many further k-points): 10 s on 16 vCPUs (AMD EPYC).", "Together these used 5.5 vCPU-minutes."]}}